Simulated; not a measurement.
{"formula": "K2Be(SeO4)2·2H2O", "space_group": "P2_1/c", "property": "surface energy and band edges", "of": {"face": "(0 1 1)", "termination": "OH, with O at 0.25 Å beneath it as cut"}, "method": {"name": "r²SCAN on a slab, with HSE06 for the band edges that are marked so", "program": "dft", "known_error": "In our tests on ten faces, ionisation energies were on average 0.4 eV off in HSE06 and 0.8 in r²SCAN, and up to 1.1 and 1.7 too low (MgO), and seven faces' affinities 0.3 and 0.4 eV off on average, and up to 0.9 and 1.2; the surface energy is untested."}, "notes": ["The band edges are the crystal's own, and leave out the face's states in the gap.", "The cut parts a slightly buckled plane of atoms, and a face that ends in the whole plane can have very different values.", "The cut breaks 8.7 K–O (2.75 to 2.91 Å) bonds per nm², besides 3.7 H···O (1.69 to 1.70 Å) hydrogen bonds, for the two new faces together.", "The slab is bare and stoichiometric. A learned potential (PET-OMat) chose its cut and starting positions, from which r²SCAN relaxed it, with its middle held. A reconstruction may have been missed.", "The remaining notes are on the crystal's structure and ground state.", "The gap in r²SCAN is typically 20 to 30% too narrow, by our tests."], "caution": "Some of these results are doubtful; see the notes after them.", "values": {"surface_energy_J_per_m2": 0.27, "ionisation_energy_eV": 7.32, "electron_affinity_eV": 2.61, "ionisation_energy_hse06_eV": 8.21, "electron_affinity_hse06_eV": 2.21, "gap_at_face_eV": 4.06, "filled_surface_states_above_valence_top_eV": 0.65, "tensile_surface_stress_averaged_over_directions_N_per_m": 0.1, "outer_atoms_move_out_from_slab_middle_A": {"H": -0.48, "O": -0.16}}, "structure": {"cell": {"a": 11.452, "b": 11.88, "c": 7.464, "beta": 96.27}, "sites": [["K", "4e", 0.0929, 0.2429, 0.4782], ["K", "4e", 0.3876, 0.099, 0.8313], ["Be", "4e", 0.2338, 0.5864, 0.9122], ["H", "4e", 0.0998, 0.5118, 0.6999], ["H", "4e", 0.1943, 0.5824, 0.6008], ["H", "4e", 0.2915, 0.7291, 0.3917], ["H", "4e", 0.4027, 0.6889, 0.955], ["Se", "4e", 0.1233, 0.5518, 0.2479], ["Se", "4e", 0.3698, 0.1119, 0.3397], ["O", "4e", 0.0028, 0.0962, 0.193], ["O", "4e", 0.1291, 0.0848, 0.7415], ["O", "4e", 0.1326, 0.6099, 0.0465], ["O", "4e", 0.1581, 0.5736, 0.7145], ["O", "4e", 0.234, 0.5976, 0.3901], ["O", "4e", 0.2634, 0.1913, 0.2458], ["O", "4e", 0.3117, 0.0208, 0.4793], ["O", "4e", 0.3204, 0.6928, 0.8969], ["O", "4e", 0.4347, 0.0423, 0.1914], ["O", "4e", 0.4584, 0.1904, 0.4754]], "relaxed_in": "r²SCAN", "starting_structure": "a calculated one from the Materials Project", "slab": {"atoms": 228, "thickness_A": 18.9, "surface_cell": {"a": 11.45, "b": 14.03, "gamma": 86.7}}}, "ground_state": {"method": "r²SCAN", "program": "dft", "energy_above_hull_meV_per_atom": 0, "magnetic_order": "none"}, "notes_on_the_results": {"notes": ["Relaxing moves H atoms by up to 1.4 Å, so the values are of a face that has rearranged, and may no longer end as it was cut."]}, "run_times": {"this_property": ["The learned potential PET-OMat, first guess at the structure, which DFT may not use (76 atoms): 15 s on 4 vCPUs (AMD EPYC).", "The learned potential PET-OMat, screening and relaxations of candidate slabs, 6 runs: from 14 s (at most 128 atoms) to 31 min (at most 200 atoms, 9 faces) on 16 vCPUs (AMD EPYC), summing to 53 min.", "r²SCAN relaxation in a fixed cell, 6 runs (cell with vacuum): from 60 s (76 atoms, 6 k-points, 10 steps) to 4.3 min (228 atoms, 4 k-points, 9 steps) on 16 vCPUs (Intel Xeon), summing to 18 min.", "r²SCAN single point, 12 runs: from 20 s (76 atoms, 18 k-points) to 2.3 min (228 atoms, 4 k-points, cell with vacuum) on 16 vCPUs, summing to 11 min.", "r²SCAN single point with band energies, 5 runs: from 15 s (76 atoms, 6 k-points, bands at 1 k-point) to 8.6 min (228 atoms, 6 k-points, bands at 17 k-points, cell with vacuum) on 16 vCPUs (Intel Xeon), summing to 20 min.", "HSE06 single point with band energies (76 atoms, 6 k-points, bands at 1 k-point): 34 s on 32 vCPUs (Intel Xeon).", "HSE06 single point, 3 runs (cell with vacuum): from 2.0 min (76 atoms, 4 k-points) to 6.7 min (152 atoms, 2 k-points) on 16 vCPUs (Intel Xeon), summing to 12 min.", "Together these used 31 vCPU-hours.", "These runs were for 3 cuts of its faces together."]}}